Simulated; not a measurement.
{"series": "Cu(P(CH3)3)(Cp)* → Cu(Cp)* + P(CH3)3* (Cp is cyclopentadienyl, C5H5) on θ-CuAl₂(001)", "what_changes": "the layer that covers the face", "about": "These values are gathered from the members' own records, and the series may have further members that aren't given here. A pair of members is compared in the methods that have both. The methods disagree on it if two put it in opposite orders, each by more than any stated margin, and it's otherwise too close to tell if one is within that margin. Signs are counted likewise. A percentage is null where the mean size is within the margin. Agreement between methods doesn't show that they're right.", "quantities": [{"quantity": "the top above the free molecule, in eV", "methods_and_checks": ["Plane-wave PAW DFT. rev-vdW-DF2 made the structures and vibrations, from starts that learned potentials proposed, and r²SCAN+rVV10, optB88-vdW and RPBE are single points on those structures. optB88-vdW is close kin to rev-vdW-DF2, so their agreement shows little. RPBE has no dispersion, so it binds large fragments too weakly, to the slab and to each other. A star marks what is adsorbed. Energies are electronic, with no zero-point energy unless they say so. PET-MAD ran with D3 dispersion. A covered cell keeps its whole layer, and no barrier to getting through that is counted. Against 15 barriers of small molecules on Ru, Rh, Ir and NiAl, derived from measurements (three are those of functionals that match molecular beams, one of them RPBE), the mean absolute error was 0.41 eV (46% of the mean size) in rev-vdW-DF2, 0.50 (55%) in r²SCAN+rVV10, 0.35 (39%) in optB88-vdW and 0.16 (18%) in RPBE. On average rev-vdW-DF2 put the 7 from the gas 0.56 eV (77%) too low, the 5 splittings on the surface 0.29 eV (31%) too low and the 3 recombinations 0.28 eV (22%) too high. In rev-vdW-DF2, 29 differences between them of over 0.2 eV (0.87 on average) were 58% off, and 86% had the right sign. So rev-vdW-DF2 missed our pass mark (0.2 eV and 25%, with differences under 50% off and 85% right in sign). RPBE met it. Trends between faces are barely tested. No measured case had a halogen, a precursor or a large ligand, or was on Mo or a silicide. That check is of clean faces. Among spectators only two values were checked, water's binding among O on Ru and CO's barrier to burning among O on Rh (with 0.44 of a layer, against the measured 0.5), and the mean absolute error was 0.18 eV (20% of the mean size) in rev-vdW-DF2, 0.33 (37%) in r²SCAN+rVV10, 0.18 (21%) in optB88-vdW and 0.27 (30%) in RPBE. These are too few for a pass."], "members": [{"member": "none", "rev-vdW-DF2": -1.41, "r²SCAN+rVV10": -1.39, "optB88-vdW": -1.58, "RPBE": -0.05}, {"member": "CH3CH(CH2)CH3*, 5 in the cell, or 2.7 a nm² (CH3CH(CH2)CH3 is isobutyl, C4H9)", "note": "Its own record lists doubts. ", "rev-vdW-DF2": -1.49, "r²SCAN+rVV10": -1.77, "optB88-vdW": -1.72, "RPBE": 1.45}, {"member": "(Cp)*, 6 in the cell, or 3.3 a nm² (Cp is cyclopentadienyl, C5H5)", "note": "Its own record lists doubts. ", "r²SCAN+rVV10": 0.62, "optB88-vdW": 0.14, "RPBE": 2.75}, {"member": "C2H5*, 11 in the cell, or 6.0 a nm²", "note": "Its own record lists doubts. ", "rev-vdW-DF2": 1.27, "r²SCAN+rVV10": 1.06, "optB88-vdW": 0.97, "RPBE": 3.61}, {"member": "CH3*, 12 in the cell, or 6.6 a nm²", "note": "Its own record lists doubts. ", "rev-vdW-DF2": 0.17, "r²SCAN+rVV10": 0.32, "optB88-vdW": -0.07, "RPBE": 2.79}, {"member": "Al*, 29 in the cell, or 15.9 a nm²", "note": "Its own record lists doubts.", "rev-vdW-DF2": -1.52, "r²SCAN+rVV10": -1.54, "optB88-vdW": -1.71, "RPBE": -0.08}, {"member": "H*, 30 in the cell, or 16.4 a nm²", "note": "Its own record lists doubts. ", "rev-vdW-DF2": -0.48, "r²SCAN+rVV10": -0.61, "optB88-vdW": -0.57, "RPBE": 1.35}, {"member": "Cu*, 40 in the cell, or 21.9 a nm²", "note": "Its own record lists doubts. ", "rev-vdW-DF2": -2.45, "r²SCAN+rVV10": -2.97, "optB88-vdW": -2.55, "RPBE": -0.58}]}]}